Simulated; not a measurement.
{"formula": "Ni3Sb", "space_group": "Pmmn", "property": "optical response and colour of a metal", "method": {"name": "r²SCAN", "program": "dft", "known_error": "In our tests on 21 metals, its reflectance near 633 nm missed the measured one by 4 percentage points in the median, but by 19 to 28 in copper, TiN and AuAl₂, and in an earlier test by 38 in VN."}, "notes": ["The spectrum is that of independent particles, without local fields or spin–orbit coupling. The free electrons' damping isn't calculated, but taken as 0.1 eV. The transitions between bands are smeared by 0.1 eV, and their lifetimes, which would smooth peaks and dips, are left out.", "A reflectance is a flat surface's at normal incidence, and the colour is that of its mirror reflection in daylight. They and ε are means over polarisations. The film is free-standing and has that mean ε, and the sunlight is AM1.5G. The sphere is far smaller than the wavelength, and a value for a range is a mean over photon energy.", "The lowest plasmon is taken as the first energy at which ε₁ rises through zero with an ε₂ under 2, or under 5 if that zero is sharp. The strongest peak of energy loss can lie far higher. Over 8 eV ε₁ often grazes zero, so the plasmon can be many eV wide, and another zero could have counted. Its energy hasn't been tested against measurement.", "The remaining notes are on the crystal's structure and ground state.", "A real form can lie above another if it is made at high pressure or temperature. DFT can also misrank two forms, as r²SCAN puts rutile above anatase, and hcp Co above bcc."], "caution": "The crystal's structure or ground state is in some doubt; see the notes after the results.", "values": {"unscreened_plasma_energy_of_free_electrons_eV": 5.06, "least_unscreened_plasma_energy_over_polarisations_eV": 4.26, "polarisation_of_plasmon_and_onset": "along a", "lowest_plasmon_eV": 19.02, "interband_onset_eV": null, "reflectance_percent": {"450 nm": 38, "550 nm": 49, "633 nm": 56, "650 nm": 57}, "permittivity_at_633_nm": {"ε1": -4.7, "ε2": 13}, "interband_ε2": {"0.5 eV": 40, "0.75 eV": 29, "1 eV": 24, "1.25 eV": 22, "1.5 eV": 20, "2 eV": 13, "3 eV": 8.5, "5 eV": 8.4}, "plasmonic_quality_−ε1/ε2_at_633_nm": 0.35, "colour_CIELAB": {"L*": 76, "a*": 1, "b*": 12, "C*": 12}, "sunlight_absorbed_by_an_opaque_piece_percent": 42, "daylight_through_a_10_nm_film_percent": 37, "width_of_hyperbolic_range_eV": 0.0, "absorption_of_a_small_sphere_in_water_um2_per_um3": {"400 to 700 nm": 23, "700 to 1350 nm": 6.2}, "mean_interband_ε2_from_800_to_2500_nm": 26}, "structure": {"origin_choice": 2, "cell": {"a": 4.244, "b": 5.274, "c": 4.479}, "sites": [["Ni", "2a", 0.25, 0.25, 0.1844], ["Ni", "4e", 0.25, 0.0005, 0.6727], ["Sb", "2b", 0.25, 0.75, 0.1787]], "relaxed_in": "r²SCAN", "starting_structure": "a measured one from the Crystallography Open Database"}, "ground_state": {"method": "r²SCAN", "program": "dft", "energy_above_hull_meV_per_atom": 27, "magnetic_order": "none"}, "notes_on_the_results": {"notes": ["The free electrons' plasma energy is 5.06 eV (5.8 along a, 4.3 along b and 5.0 along c). The plasmon is given for light polarised along a, where the crystal conducts best. That polarisation's ε₁ first rises through zero at 2.57 eV, but with an ε₂ of 8.5 that is too damped to count as a plasmon. The lowest zero that is sharp, or has little loss, is the plasmon at 19.02 eV.", "Up to 8 eV, the mean ε₂ of the transitions between bands has local peaks of 9.9 at 5.9 eV and 9.8 at 7.4 eV. For light polarised along a, the ε₂ of the transitions between bands is already over 1 at 0.3 eV, the lowest energy that is looked at, so no onset is given. A clear window, in which it stays under 1 just above the plasmon, is looked for only where the plasmon lies under 5 eV.", "At 633 nm, depending on the polarisation, it reflects 55% along a, 54% along b and 59% along c, a contrast of 5 points.", "The absorption of a small sphere of it in water has no strong, clear peak between 0.5 and 5 eV. The sphere's plasmon needs ε₁ near −3.5 and a small ε₂.", "From 6.08 eV to 6.88 eV, ε₁ is negative for one polarisation and positive for another, and that is the widest of several such stretches. But to count as hyperbolic it has to be larger in size than ε₂ in both, and no such range is 0.05 eV wide. Within that stretch it comes nearest at 6.16 eV, where ε is 0.26 + 10i along a, 0.86 + 9.5i along b and −0.85 + 9.8i along c.", "The remaining notes are on the crystal's structure and ground state.", "Another structure of this formula, one built by analogy with a form of Pt₃Sb, in space group I4/mmm, lies 7 meV per atom below the crystal."]}, "run_times": {"this_property": ["r²SCAN single point with independent-particle optics (8 atoms, 588 k-points, 63 empty bands): 30 min on 4 vCPUs (AMD EPYC)."]}}